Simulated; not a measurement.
{"formula": "Cs6Au2H3Cl", "space_group": "C2/m", "property": "Bader charges", "method": {"name": "r²SCAN+rVV10, with Bader's analysis of the density", "program": "our DFT code", "known_error": "In our tests on over 100 crystals, our DFT code's and VASP's mean charges of an element differed by 0.01 e in the median, and by about 0.3 e at most, in perchlorates, where our DFT code's match a calculation with all the electrons."}, "notes": ["A Bader charge is not an oxidation state: in a salt it's usually smaller, and in an alloy it also counts how the atoms share the space.", "Our own script averages the atoms' charges, and gives any maximum of the density on a bond between two like atoms of a non-metal or metalloid to those atoms.", "The values leave out spin–orbit coupling.", "The remaining notes are on the crystal's structure and ground state.", "In our tests on compounds of Rh, Ir, Pd, Pt or Au with oxygen or a halogen, the gap in r²SCAN+rVV10 was typically 30 to 50% narrower than HSE06's, which may itself be too wide."], "caution": "The crystal's structure or ground state is in some doubt; see the notes after the results.", "structure": {"cell": {"a": 20.664, "b": 4.806, "c": 9.163, "beta": 112.44}, "sites": [["Cs", "4i", 0.1535, 0, 0.1781], ["Cs", "4i", 0.1785, 0, 0.6336], ["Cs", "4i", 0.5094, 0, 0.7724], ["Au", "4i", 0.2934, 0, 0.0466], ["H", "2a", 0, 0, 0], ["H", "4i", 0.336, 0, 0.6028], ["Cl", "2c", 0, 0, 0.5]], "relaxed_in": "r²SCAN+rVV10", "starting_structure": "a calculated one from the Alexandria database"}, "values": {"mean_charges_e": {"Cs": 0.77, "Au": -0.75, "H": -0.76, "Cl": -0.85}, "mean_basin_volumes_Å3": {"Cs": 40.0, "Au": 38.9, "H": 20.5, "Cl": 38.7}}, "ground_state": {"method": "r²SCAN+rVV10", "program": "our DFT code", "energy_above_hull_meV_per_atom": 26, "magnetic_order": "none"}, "notes_on_the_results": {"notes": ["The remaining notes are on the crystal's structure and ground state.", "The crystal's relaxation moved far from the starting structure."]}, "run_times": {"this_property": ["Our DFT code, r²SCAN+rVV10 single point with Bader charges (12 atoms, 96 k-points): 16 s on 16 vCPUs (Intel Xeon)."]}}